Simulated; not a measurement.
{"formula": "HfS2", "space_group": "P-3m1", "property": "point defect", "of": {"defect": "Cr on Hf's site"}, "method": {"name": "r²SCAN+rVV10 supercell at one k-point, searched from several starting structures in PBEsol, corrected for its size, and set against HSE06's band edges", "program": "VASP 6.6.1, with our DFT code for the band edges and the permittivity, and pydefect 0.10.1 for the correction", "known_error": "Twenty-nine levels of Ti to Cu, nearly all in tetrahedral semiconductors, were 0.2 eV from measured ones on average, but both in gaps of over 3.5 eV were 0.8 too high; formation energies were 0.5 eV off for Schottky and Frenkel pairs, nearly all in halides, and a like calculation of neutral oxygen vacancies was 0.8 eV off. This method failed a later check on 3d metals on a host atom's site, though it would have passed without the cases in Ge. It missed 8 of 35 measured levels, and we allowed at most a fifth. With each missed one put at a band edge, it was off by 19% of the gap on average, and a guess of mid-gap by 23%. That leaves out 10 more, which it hadn't been run for. Of the 19 in hosts other than Ge it missed 1, and was off by 10%, against that guess's 24%."}, "notes": ["Charges from +2 to −2 were calculated, in a supercell of 54 atoms whose images lie 10.9 Å apart. There, at one mean-value k-point, away from Γ, VASP relaxed 28 defect structures with PBEsol, and then, with r²SCAN+rVV10, the best at each charge that the defect held. A relaxation stops, often at its first step in the second functional, once it is predicted to gain under 4 meV more in the first or 8 meV in the second, and that gain is counted. One that runs out of steps may have up to 50 meV left. The size correction (after Kumagai and Oba) uses a static permittivity of 5 to 36 by axis.", "Only the nearest neighbours are listed, so longer bonds may be left out.", "The remaining notes are on the crystal's structure and ground state.", "The gap in r²SCAN+rVV10 is typically 20 to 30% too narrow, by our tests."], "caution": "Some of these results are doubtful; see the notes after them.", "values": {"stable_charges": null, "transition_levels": null, "formation_energy_with_fermi_level_at_valence_band_top_eV": null, "formation_energy_with_fermi_level_in_mid_gap_eV": null}, "structure": {"cell": {"a": 3.63, "c": 5.88}, "sites": [["Hf", "1a", 0, 0, 0], ["S", "2d", "1/3", "2/3", 0.2445]], "relaxed_in": "r²SCAN+rVV10", "starting_structure": "a calculated one from the Materials Project"}, "ground_state": {"method": "r²SCAN+rVV10", "program": "our DFT code", "energy_above_hull_meV_per_atom": 0, "magnetic_order": "none"}, "notes_on_the_results": {"notes": ["The band edges are HSE06's, by our DFT code, 1.9 eV apart. Aligned by the mean electrostatic potential, HSE06's valence-band top lies 0.30 eV below r²SCAN+rVV10's, and its conduction-band bottom 0.20 eV above r²SCAN+rVV10's, whose gap is 1.35 eV with the supercell's settings. These values leave out spin–orbit coupling, which hardly changes the ground state's gap. Unless it is said below, a deep level stays put while those edges move, so its depth changes by that edge's shift.", "The defect's levels aren't settled, since at a charge of +2 a run didn't finish or didn't settle.", "The study goes on without counting those runs of the defect, so none of the numbers below is settled. As the Fermi level rises through the gap, the defect's charge goes from 0 to −1. (0/−1) isn't settled: at a charge of 0, a further hole may well be held like the one before it, but this method can't show by how much. It isn't known whether the defect can turn positive.", "At a charge of −1, with three unpaired electrons and 94% of the atoms' spin on one Cr, it has 6 S at 2.46 Å, where Hf had 6 S at 2.54 Å.", "Formation energy, not settled: 0.46 eV with the Fermi level in mid-gap (1.36 eV or less at the valence-band top and −0.47 eV at the conduction-band bottom), under the conditions of growth that favour the defect most, with chemical potentials, counted from the elements at 0 K, of −2.42 eV for Cr and −5.11 eV for Hf, in equilibrium with solid HfS₃ from the Materials Project and solid Cr₂S₃ from the Materials Project. Where the energy is below zero, the defect would form until it had moved the Fermi level.", "At a charge of +2 at least one starting structure didn't settle, or rearranged the whole cell, and is left out. Where Cr has a partly filled d or f shell, its levels are less sure, since r²SCAN misplaces such a shell. At a charge of +2 a state with two unpaired electrons lay lowest in PBEsol, but had some of its charge in a band. So the one that was kept, with no unpaired electrons, may be an excited state, and that charge more stable than it seems.", "These further numbers aren't settled. By r²SCAN+rVV10's own states, at +2, +1, 0, −1 and −2, (0/−1) lies 0.03 eV inside the valence band. A carrier in a wide orbital is counted from its band edge there, and moves with it from r²SCAN to HSE06. The energy of so spread a hole depends on the cell. At its one k-point, the perfect crystal's highest filled level lies 0.20 eV below the valence-band top.", "No functional gave this defect settled charges or levels, so there are none to compare.", "The remaining notes are on the crystal's structure and ground state.", "Only estimates put some other structures of this formula higher, so one may still be lower. They rest on stored DFT results in our DFT code's r²SCAN, shifted by a fit to the scale of our DFT code's r²SCAN+rVV10. Only the shift depends on structures that a learned potential relaxed."]}, "run_times": {"this_property": ["Our DFT code, r²SCAN single point, 2 runs (3 atoms): 3 s (196 k-points) and 5 s (700 k-points) on 4 vCPUs (AMD EPYC).", "Our DFT code, r²SCAN single point with band energies, 3 runs (3 atoms): from 4 s (320 k-points, bands at 4 k-points) to 6 s (196 k-points, bands at 119 k-points) on 4 vCPUs (AMD EPYC), summing to 15 s.", "Our DFT code, HSE06 single point with band energies (3 atoms, 288 k-points, bands at 4 k-points): 27 s on 16 vCPUs (AMD EPYC).", "Our DFT code, r²SCAN DFPT Γ-point phonons, permittivity and Born charges with their ground state (3 atoms, 288 k-points, further k-points of its own for the field's response): 22 s on 4 vCPUs (AMD EPYC).", "pydefect, finite-size charge corrections, 26 runs: 2 to 4 s each on 4 vCPUs, summing to 65 s.", "Its runs, timed or not, include those on the perfect crystal, and any on an element, but not those behind its hull of competing phases."]}}